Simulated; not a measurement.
{"formula": "ScCl4", "space_group": "C2/m", "property": "relaxed structure and formation energy", "method": {"name": "r²SCAN+rVV10", "program": "dft", "known_error": "On layered crystals in our tests, it missed measured formation enthalpies by 0.08 eV per atom and volumes by 1.9% on average. Its competing phases and elements may have used any of our builds. Put on one zero, their energies agreed within 0.13 meV per atom in nine of ten, but about one magnetic run in fifty ended in another state."}, "notes": ["A learned potential took the relaxation's first steps, and DFT finished it. No distortion of lower symmetry was looked for, except any that an order of spins or orbitals brings, so the crystal may be unstable against one.", "The hull is built from a list of measured and predicted phases of these elements, in the same method. Most of those were relaxed by a learned potential and then loosely by DFT, which in a few left the potential's cell as it was.", "In our tests the cohesive energies of 22 transition metals missed by 0.4 eV per atom on average, and a compound carries its elements' errors in proportion.", "A label such as Cl1 counts that element's sites, in the structure's order.", "Our list of phases has no other structure of this formula, so none was compared.", "The gap of a halide in r²SCAN+rVV10 is typically 25 to 35% too narrow, by our tests."], "values": {"formation_energy_eV_per_atom": -2.014, "energy_above_hull_meV_per_atom": 36, "cohesive_energy_eV_per_atom": 3.91, "band_gap_eV": 3.0, "gap_is_direct": true, "least_direct_gap_eV": 3.0, "density_g_per_cm3": 2.05, "volume_Å3_per_atom": 30.23, "magnetic_order": "none", "dimensions_of_bonding": 2, "is_polar": false, "nearest_neighbours_Å": {"Cl–Cl": 1.99, "Sc–Cl": 2.48}, "neighbours": {"Sc": "6 Cl (2 at 2.48 and 4 at 2.49 Å) [ScCl₆ octahedron, angles 85 to 95°]", "Cl1": "2 Sc at 2.49 Å (95° apart)", "Cl2": "1 Cl at 1.99 Å", "Cl3": "2 Sc at 2.48 and 2.49 Å (95° apart)"}, "shortest_distances_of_other_pairs_Å": {"Sc–Sc": 3.67}, "lowest_mixture_of_other_formulas": [{"formula": "ScCl3", "space_group": "R-3", "share_of_atoms": 0.8, "formation_energy_eV_per_atom": -2.51, "structure_is_from": "the Materials Project"}, {"formula": "Cl2", "space_group": "Cmce", "share_of_atoms": 0.2, "formation_energy_eV_per_atom": -0.207, "structure_is_from": "the Materials Project"}], "energy_above_that_mixture_meV_per_atom": 36}, "structure": {"cell": {"a": 6.372, "b": 11.004, "c": 8.784, "beta": 101.04}, "sites": [["Sc", "4g", 0, 0.1674, 0], ["Cl", "4i", 0.0986, 0, 0.8365], ["Cl", "4i", 0.3501, 0, 0.5171], ["Cl", "8j", 0.1369, 0.3201, 0.8351]], "relaxed_in": "r²SCAN+rVV10", "before_relaxation": {"source": "a calculated one from the Open Quantum Materials Database", "space_group": "C2/m", "cell": {"a": 6.428, "b": 11.058, "c": 9.095, "beta": 98.15}, "sites": [["Sc", "4g", 0, 0.1679, 0], ["Cl", "4i", 0.1051, 0, 0.8418], ["Cl", "4i", 0.3608, 0, 0.5364], ["Cl", "8j", 0.1507, 0.3187, 0.8414]]}}, "notes_on_the_results": {"notes": ["Through its 6 Cl, Sc shares edges with 3 Sc.", "The strongest bonds, judged by their lengths, form layers and separate Cl₂ groups, and the shortest contact between those is Cl–Cl at 3.49 Å.", "The formation energy is relative to hcp Sc (ferromagnetic in r²SCAN+rVV10, unlike the real metal; the moments lower that metal by about 40 meV per Sc atom) and Cl₂ molecules.", "No moments survive from a start with parallel spins.", "The band gap is direct, at a point near k = (0.51, 0, 0.03). Here k is in the reciprocal axes of the conventional cell."]}, "run_times": {"relaxation_and_ground_state": ["The learned potential PET-MAD, first guess at the structure, which DFT may not use (10 atoms): 14 s on 4 vCPUs (AMD EPYC).", "r²SCAN+rVV10 single point (10 atoms, 30 k-points, spin-polarised): 20 s on 4 vCPUs (AMD EPYC).", "r²SCAN+rVV10 relaxation, 3 runs (10 atoms): from 5 s (30 k-points, 2 steps) to 8 s (30 k-points, 8 steps) on 16 vCPUs (AMD EPYC), summing to 20 s.", "r²SCAN+rVV10 single point with band energies (10 atoms, 30 k-points, bands at 66 k-points): 6 s on 16 vCPUs (AMD EPYC).", "r²SCAN+rVV10 single point with band energies, 2 runs (10 atoms, 30 k-points): 6 s (bands at 11 k-points) and 13 s (bands at 23 k-points) on 4 vCPUs (AMD EPYC).", "Together these used 10 vCPU-minutes."]}}